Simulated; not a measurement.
{"formula": "In2O3", "space_group": "Ia-3", "property": "thermal expansion", "method": {"name": "the quasi-harmonic approximation to first order (Grüneisen's relation), by finite displacements in r²SCAN", "program": "The DFT code for the forces and stresses, with our own scripts for the phonons and their sums", "known_error": "In our test of r²SCAN on 31 insulators without moments, mostly simple and all bonded in three dimensions, the mean coefficient near 300 K was typically 9% from the measured one, and nine in ten were within 20%."}, "notes": ["The phonons are frozen waves at one special wavevector, in a supercell of 80 atoms, with the crystal pulled and pushed by up to 0.8%.", "The modes and the stiffness are kept as at 0 K, so above 300 K a real crystal's coefficient usually rises further than these do.", "The full quasi-harmonic approximation, which lets the crystal soften as it swells and here, as a simplification, takes each frequency as a straight line in the strain, tends to overshoot in insulators.", "In our test, a finer set of wavevectors typically moved the Grüneisen parameter of a group of modes by under 0.1, but by up to 0.4, and its mean frequency by up to 6%.", "The listed modes are at the volume of 0 K, and their Grüneisen parameters are for pressure from all sides. A single mode's is less sure than a group's, above all at a low frequency.", "Left out are defects, melting and other changes of phase, and any anharmonicity beyond the modes' shift with strain.", "A mean coefficient is over the directions, and at one temperature unless a range is named. The bulk moduli are Reuss's bound. Those at 0 and 300 K are the static lattice's at those temperatures' volumes, so they have only the softening that comes from swelling. The modes are grouped by frequency, and their Grüneisen parameters are weighted by heat capacity. Those, the thermal pressures and any compliances are at the volume of 0 K with zero-point motion, and the mean coefficient is the thermal pressure over three times the modulus there.", "The remaining notes are on the crystal's structure and ground state.", "The gap of an oxide of Zn, Cd, In or tetravalent Sn in r²SCAN is often half the real one."], "structure": {"cell": {"a": 10.158}, "sites": [["In", "8a", 0, 0, 0], ["In", "24d", 0.2839, 0, 0.25], ["O", "48e", 0.0954, 0.1402, 0.6321]], "relaxed_in": "r²SCAN", "starting_structure": "a measured one from the Crystallography Open Database"}, "values": {"mean_linear_expansion_at_300_K_1e-6_per_K": 6.6, "mean_linear_expansion_by_temperature_1e-6_per_K": {"100 K": 2.1, "200 K": 5.0, "300 K": 6.6, "400 K": 7.3, "500 K": 7.7, "700 K": 8.1, "1000 K": 8.3, "1300 K": 8.4}, "mean_linear_expansion_from_300_to_1000_K_1e-6_per_K": 7.8, "fully_quasi_harmonic_expansion_at_300_K_1e-6_per_K": 6.7, "mean_gruneisen_parameter_at_300_K": 1.29, "mean_frequency_by_third_of_the_modes_cm-1": {"lowest": 138, "middle": null, "highest": 513}, "gruneisen_parameter_by_third_of_the_modes": {"lowest": 0.8, "middle": 1.6, "highest": 1.5}, "part_of_mean_expansion_by_third_of_the_modes_1e-6_per_K": {"lowest": 1.7, "middle": 2.9, "highest": 2.0}, "thermal_pressure_at_300_K_MPa_per_K": 3.2, "zero_point_swelling_percent_of_volume": 0.66, "volume_at_300_K_Å3_per_atom": 13.23, "density_at_300_K_g_per_cm3": 6.97, "static_bulk_modulus_GPa": 169, "bulk_modulus_at_0_K_GPa": 165, "bulk_modulus_at_300_K_GPa": 163, "heat_capacity_at_constant_pressure_at_300_K_J_per_K_mol_atoms": 20.1, "specific_heat_at_300_K_J_per_g_K": 0.362, "calculated_wavevectors": [{"at": "H", "modes_as_cm-1_and_gruneisen_parameter": [[86, -0.1], [86, -0.1], [87, 0.3], [87, 0.3], [87, 0.3], [88, 1.3], [96, 1.1], [96, 1.1], [100, -0.4], [100, -0.4], [100, -0.4], [100, 0.9], [100, 0.9], [100, 0.9], [106, 0.5], [118, 0.7], [118, 0.7], [118, 0.7], [123, 0.8], [123, 0.8], [144, 1.0], [153, 1.1], [153, 1.1], [153, 1.1], [156, 1.3], [156, 1.3], [156, 1.3], [165, 1.4], [172, 1.4], [172, 1.4], [172, 1.4], [177, 1.22], [177, 1.22], [177, 1.22], [203, 1.18], [203, 1.18], [203, 1.18], [206, 1.11], [206, 1.11], [206, 1.11], [224, 1.22], [224, 1.22], [227, 1.42], [227, 1.42], [246, 1.7], [246, 1.7], [246, 1.7], [251, 1.31], [299, 1.75], [299, 1.75], [299, 1.75], [302, 1.47], [302, 1.47], [302, 1.47], [313, 0.88], [316, 1.65], [316, 1.65], [316, 1.65], [317, 1.39], [317, 1.39], [348, 2.16], [348, 2.16], [348, 2.16], [348, 1.78], [348, 1.78], [348, 1.78], [349, 1.92], [349, 1.92], [355, 1.56], [374, 1.83], [374, 1.83], [375, 1.41], [375, 1.41], [381, 1.77], [381, 1.77], [381, 1.77], [382, 1.88], [382, 1.88], [382, 1.88], [390, 1.49], [390, 1.49], [390, 1.49], [401, 1.42], [401, 1.42], [401, 1.42], [427, 1.5], [427, 1.5], [427, 1.5], [433, 2.19], [446, 1.75], [472, 1.11], [472, 1.11], [472, 1.11], [476, 1.84], [476, 1.84], [499, 1.27], [504, 1.12], [504, 1.12], [504, 1.12], [539, 1.57], [539, 1.57], [539, 1.57], [540, 1.73], [540, 1.73], [541, 1.62], [541, 1.62], [541, 1.62], [572, 1.6], [572, 1.6], [572, 1.6], [579, 1.46], [579, 1.46], [579, 1.46], [596, 1.51], [598, 1.56], [598, 1.56], [598, 1.56], [616, 1.49], [616, 1.49], [616, 1.49]]}]}, "measured": ["The measured bulk modulus is 184 ± 10 GPa, at room temperature, by x-ray diffraction under pressure, on a powder (García-Domene et al., arXiv:1311.6725, 2013).", "Measured: bulk modulus 194.24 GPa (cubic).", "Measured: bulk modulus 194 GPa (powder, XRD equation of state).", "Measured: density 7.117 g/cm³ (cubic).", "Measured: density 7.18 g/cm³ (cubic, 298 K).", "Measured: density 7.2 g/cm³.", "Measured: heat capacity 94 J/(mol K) (323 K).", "Measured: heat capacity 92 J/(mol K) (298.15 K).", "Measured: heat capacity 92 J/(mol K), or 18.4 J/(K·mol of atoms) (298.15 K).", "Measured: linear thermal expansion coefficient 6.9 10⁻⁶/K (293 K).", "Measured: linear thermal expansion coefficient 7.2 10⁻⁶/K (300 to 1273 K).", "Measured: linear thermal expansion coefficient 6.7 10⁻⁶/K (bixbyite).", "Measured: volume 12.94 Å³/atom (diffraction)."], "ground_state": {"method": "r²SCAN", "program": "dft", "energy_above_hull_meV_per_atom": 0, "magnetic_order": "none"}, "notes_on_the_results": {"notes": ["The wavevectors were chosen by the learned potentials PET-OMAD and PET-MAD, which give 7.1 and 6.9 × 10⁻⁶/K for the mean coefficient, on structures that the potentials relaxed and DFT didn't. In our tests on smaller cells such a set typically missed a denser one's mean coefficient by 1%, and one time in ten by 4%.", "The middle third of the modes may lie on both sides of a gap in the spectrum, and so has no mean frequency.", "Modes with a negative Grüneisen parameter cancel 1% of what the rest adds to the mean coefficient.", "In DFT the crystal has no imaginary mode at the wavevectors that were calculated for these numbers, near the volume that zero-point motion gives it. It is stable throughout the zone in the learned potentials PET-OMAD, PET-MAD and PET-OMat, on structures that the potentials relaxed and DFT didn't.", "A separate calculation of its harmonic spectrum, by frozen waves, found no imaginary mode at its own wavevectors."]}, "run_times": {"this_property": ["The learned potential PET-OMAD, relaxation, and quasi-harmonic phonons in supercells (40-atom unit cell): 1.8 min on 16 vCPUs (AMD EPYC).", "The learned potential PET-MAD, relaxation, and quasi-harmonic phonons in supercells (40-atom unit cell): 2.1 min on 16 vCPUs (Intel Xeon).", "The learned potential PET-OMat, relaxation, and quasi-harmonic phonons in supercells (40-atom unit cell): 1.8 min on 16 vCPUs (AMD EPYC).", "r²SCAN single point, 14 runs (40 atoms, 4×4×4 k-mesh): 17 to 25 s each on 4 vCPUs (AMD EPYC), summing to 4.9 min.", "r²SCAN single point, 12 runs (80 atoms, 3×3×3 k-mesh): 50 to 81 s each on 16 vCPUs (AMD EPYC), summing to 13 min.", "Together these used 5.3 vCPU-hours."]}}